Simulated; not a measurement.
{"film": "amorphous In–Ga–Zn oxide (In:Ga:Zn = 1:3:2)", "defect": "one H in an oxygen vacancy", "method": "Plane-wave PAW DFT in VASP 6.6.1, with the potentials In_d, Ga_d_GW, Zn, O and H, at 450 eV, in a periodic amorphous cell of about 72 metal atoms, made self-consistent at the one k-point (¼, ¼, ¼). Each run begins with a rough one in PBEsol, which in a charged cell gives a BRMIX warning, as it starts from neutral atoms. Every run is a single point at a structure that r²SCAN relaxed in our DFT code, in a cell that a learned potential had quenched. A defect's structure is a minimum from a search about one site. It needn't be the lowest there, nor its charge the stable one. The cell has one defect for about 100 O, and a uniform background cancels any charge. Its O are matched to the perfect film's by the least movement, which also names any vacant site, and a distance from the defect is from the nearest of that site and its H. r²SCAN and LAK are meta-GGAs, and HSE06 is a screened hybrid. A hyperfine coupling, as ESR or ENDOR sees it, is between the cell's one unpaired electron and a nucleus, with the atoms at rest, scalar relativity and no spin–orbit coupling. It has an isotropic (Fermi contact) part and a dipolar one, and its principal values include both. The core's polarisation is included for O, and left out for the metals. The nuclear g-factors are 5.586 for ¹H, −0.758 for ¹⁷O, 1.231 for ¹¹⁵In, 1.344 for ⁶⁹Ga and 0.350 for ⁶⁷Zn, from PySCF's table. An atom's spin is that within its own sphere, so the atoms' spins add up to less than one, and H's small sphere holds only about 37% of a neutral H atom's. The spread is the share of the atoms over which the spin lies, by the participation ratio of their spins' sizes. The pattern's standard deviation is that in field of all the ESR lines together, resolved splittings included, from the couplings of all the cell's In, Ga and H, taken as those isotopes, over all directions, at a g of 2 and in a much greater field. It isn't one line's width, and where one nucleus gives most of it, ESR may see separate lines. In, Ga and Zn count as bonded to O within 2.65, 2.35 and 2.5 Å, and to H within 2.45, 2.2 and 2.25, and H to O within 1.3.", "film's_making": "The film is modelled by 8 cubic, periodic and stoichiometric cells of 168 atoms, with no surface and no hydrogen of their own. A learned potential cooled each from a melt, at 10 K/ps from 1,900 to 700 K, at no pressure. r²SCAN relaxed the cells to zero pressure, though a cube keeps a shear stress of about 1 GPa, and aged them: it put a vacancy (neutral, and +2) or a proton at each O, or a hydride beside each metal atom, relaxed, undid that and relaxed again, and kept any form that was over 0.04 eV lower with no O–O or metal–metal bond. A wider search can still find lower ones. A sputtered or ALD film isn't made so, and its structure may differ.", "known_errors": "Such a form is almost never the stable one, and many sites have none. Of about 2,100, 99% lay over the mean of the two neighbouring charges in HSE06, and a neutral H atom by 1.7 to 3.2 eV. In eight small radicals in r²SCAN, each element's largest principal values were on average within 3% of those of PySCF with all electrons. In another, whose spin lies in a p orbital of O, r²SCAN's isotropic part there was 50% too large, and HSE06's 4%. At a Zn with spin in its d shell, the core's term that is left out can exceed the isotropic coupling. In six defects' cells in r²SCAN, four k-points moved the largest isotropic coupling by at most 3%, though in three the gap closed, so a larger cell, which wasn't tried, might not hold the electron so. LAK's and HSE06's values are at r²SCAN's structure, and would differ at their own. No second code has repeated a film.", "lab_check": "Against the largest principal values at ten nuclei, of interstitial Zn in ZnSe, H in CaF₂, muonium in MgO and the radicals ZnH, GaO and InO, HSE06's median miss was 5%, with eight within 30%, which passes our bars of 15% and three quarters. r²SCAN's was 5%, and LAK's 6%. But the only Ga and In among them, in GaO and InO, were 46 and 68% too small in HSE06, 30 and 44% in r²SCAN, and 10 and 12% in LAK. We found no measured coupling of a vacancy, or in a film.", "series": "Hyperfine couplings: single H atoms in oxygen vacancies in amorphous In–Ga–Zn oxide (In:Ga:Zn = 1:3:2)", "cell": {"name": "cell 8, site 108", "atoms_with_no_defect": "In12 Ga36 Zn24 O96", "side_Å": 12.84, "film's_density_g/cm³": 5.48}, "charge": "0", "hydrogen_is": "H on metal", "metals_about_the_vacant_site_in_the_perfect_film": "GaZn3", "atoms_within_4_Å_of_the_defect_or_described_below,_by_their_numbers_in_this_cell,_xyz_in_Å": "the vacant site: -2.09 -1.81 2.35; H 167: 0.00 0.00 0.00; Zn 60: -1.66 -2.77 1.46; Ga 28: 1.09 -0.66 0.93; Ga 46: -2.84 -0.53 3.42; Zn 71: -0.63 1.23 -1.57; O 151: 0.20 -2.39 1.58; O 99: -0.49 -0.50 -2.57; O 131: 2.59 0.58 0.53; O 77: -1.41 -4.41 2.74; O 125: -2.07 0.92 2.55; O 149: -2.40 1.13 -0.80; O 117: 0.26 2.79 -0.36; O 160: -2.08 -2.50 -0.43; Zn 59: -0.54 -2.39 -1.61; O 155: 2.06 -2.10 -0.19; O 104: 1.08 -0.34 2.78; Ga 17: 2.03 2.22 -0.22; O 88: -1.90 -0.26 4.96; Ga 19: 0.96 -2.08 3.39; O 95: -0.08 -2.71 4.75; O 147: -4.61 -0.43 3.95; Zn 57: -3.18 -5.02 2.22; Zn 51: -2.93 1.68 0.97; Ga 39: -1.21 -1.68 5.84; O 100: -4.12 -4.27 0.68; O 130: 2.70 1.72 -1.83; O 84: -2.51 -3.07 5.79; O 128: 0.29 2.72 2.57; Ga 36: -0.44 3.61 1.17; Zn 61: 3.63 0.08 -1.27; Ga 13: -3.59 -3.41 -0.86; In 10: -1.19 -4.63 4.97; Ga 34: 1.29 -3.71 0.66; Ga 26: -0.82 1.72 3.71; Ga 40: -5.10 0.06 5.67", "electrons": "one more than O²⁻, OH⁻, H⁻ and H₂ need", "energy_over_the_mean_of_the_two_neighbouring_charges'_forms_in_HSE06_in_dft,_which_is_positive_if_this_form_is_never_the_stable_one_eV": 1.99, "spin's_spread": {"r²SCAN": 0.035, "LAK": 0.039, "HSE06": 0.031}, "atom_with_the_most_spin_in_its_sphere": {"r²SCAN": "Ga 46", "LAK": "Ga 46", "HSE06": "Ga 46"}, "nuclei,_which_are_any_H_and_the_atoms_with_the_most_spin_or_contact_density": [{"nucleus": "¹H of atom 167", "neighbours_(and_how_many_O_each_metal_has)": "Ga at 1.58 Å (4 O), Zn at 2.09 Å (4 O); nearest O at 2.66 and 2.70 Å", "spin_in_s,_p_and_d": {"r²SCAN": "0.000 0.000 0.000", "LAK": "0.000 0.000 0.000", "HSE06": "0.000 0.000 0.000"}, "isotropic_coupling_MHz": {"r²SCAN": 1.5, "LAK": 1.2, "HSE06": 1.4}, "principal_values_MHz": {"r²SCAN": [0.6, 0.7, 3.2], "LAK": [0.3, 0.4, 2.8], "HSE06": [0.4, 0.5, 3.1]}}, {"nucleus": "⁶⁹Ga of atom 46", "neighbours": "O at 1.82, 1.85 and 1.86 Å; nearest metal Ga at 3.04 Å", "from_the_defect_Å": 1.83, "in_the_perfect_film": "O at 1.81, 1.84, 1.84 and 1.92 Å; nearest metal Ga at 3.01 Å", "moved_from_there_Å": 0.15, "spin_in_s,_p_and_d": {"r²SCAN": "0.083 0.103 0.007", "LAK": "0.082 0.097 0.006", "HSE06": "0.085 0.106 0.010"}, "isotropic_coupling_MHz": {"r²SCAN": 1575, "LAK": 1587, "HSE06": 1601}, "principal_values_MHz": {"r²SCAN": [1506, 1510, 1709], "LAK": [1516, 1520, 1725], "HSE06": [1529, 1533, 1740]}}, {"nucleus": "⁶⁷Zn of atom 60", "neighbours": "O at 1.90, 1.95 and 2.09 Å; nearest metal Zn at 2.82 Å", "from_the_defect_Å": 1.38, "in_the_perfect_film": "O at 1.99, 2.00, 2.04 and 2.14 Å; nearest metal Zn at 2.76 Å", "moved_from_there_Å": 2.03, "spin_in_s,_p_and_d": {"r²SCAN": "0.034 0.035 0.009", "LAK": "0.031 0.035 0.011", "HSE06": "0.034 0.036 0.007"}, "isotropic_coupling_MHz": {"r²SCAN": 152, "LAK": 136, "HSE06": 149}, "principal_values_MHz": {"r²SCAN": [144, 146, 166], "LAK": [128, 130, 151], "HSE06": [141, 143, 163]}}, {"nucleus": "¹⁷O of atom 125", "neighbours_(and_how_many_O_each_metal_has)": "Ga at 1.86 Å (3 O), Ga at 1.88 Å (4 O), Zn at 1.96 Å (4 O)", "from_the_defect_Å": 2.74, "in_the_perfect_film": "Ga at 1.84 Å (4 O), Ga at 1.87 Å (4 O), Zn at 1.94 Å (4 O)", "moved_from_there_Å": 0.23, "spin_in_s,_p_and_d": {"r²SCAN": "0.006 0.051 0.000", "LAK": "0.006 0.057 0.000", "HSE06": "0.006 0.049 0.000"}, "isotropic_coupling_MHz": {"r²SCAN": -55.2, "LAK": -57.7, "HSE06": -54.1}, "principal_values_MHz": {"r²SCAN": [-44.4, -44.8, -76.5], "LAK": [-46.9, -47.2, -79.1], "HSE06": [-43.6, -44.0, -74.6]}}, {"nucleus": "¹⁷O of atom 88", "neighbours_(and_how_many_O_each_metal_has)": "Ga at 1.81 Å (4 O), Ga at 1.82 Å (3 O)", "from_the_defect_Å": 3.04, "in_the_perfect_film": "Ga at 1.81 Å (4 O), Ga at 1.82 Å (4 O)", "moved_from_there_Å": 0.24, "spin_in_s,_p_and_d": {"r²SCAN": "0.002 0.050 0.000", "LAK": "0.002 0.052 0.000", "HSE06": "0.002 0.048 0.000"}, "isotropic_coupling_MHz": {"r²SCAN": -13.0, "HSE06": -11.7}, "principal_values_MHz": {"r²SCAN": [-2.6, -2.9, -33.5], "LAK": [-5.0, -5.1, -34.9], "HSE06": [-1.5, -2.0, -31.8]}}, {"nucleus": "⁶⁹Ga of atom 40", "neighbours": "O at 1.84, 1.85, 1.86 and 1.92 Å; nearest metal Zn at 2.82 Å", "from_the_defect_Å": 4.86, "in_the_perfect_film": "O at 1.84, 1.85, 1.86 and 1.91 Å; nearest metal Zn at 2.74 Å", "moved_from_there_Å": 0.1, "spin_in_s,_p_and_d": {"r²SCAN": "0.004 0.004 0.001", "LAK": "0.004 0.004 0.001", "HSE06": "0.004 0.004 0.001"}, "isotropic_coupling_MHz": {"r²SCAN": 77.4, "LAK": 70.9, "HSE06": 68.4}, "principal_values_MHz": {"r²SCAN": [74.6, 74.7, 82.9], "LAK": [67.8, 67.9, 77.0], "HSE06": [65.6, 65.7, 73.7]}}, {"nucleus": "⁶⁹Ga of atom 26", "neighbours": "O at 1.86, 1.88, 1.88 and 1.94 Å; nearest metal Ga at 3.04 Å", "from_the_defect_Å": 3.99, "in_the_perfect_film": "O at 1.85, 1.85, 1.87 and 1.92 Å; nearest metal Ga at 3.05 Å", "moved_from_there_Å": 0.1, "spin_in_s,_p_and_d": {"r²SCAN": "0.003 0.002 0.000", "LAK": "0.002 0.002 0.000", "HSE06": "0.002 0.002 0.000"}, "isotropic_coupling_MHz": {"r²SCAN": 50.7, "LAK": 45.6, "HSE06": 45.3}, "principal_values_MHz": {"r²SCAN": [48.7, 49.2, 54.0], "LAK": [43.5, 43.9, 49.2], "HSE06": [43.4, 43.9, 48.5]}}], "ESR_pattern's_standard_deviation_mT": {"whole": {"r²SCAN": 63.2, "LAK": 63.6, "HSE06": 64.2}, "without_the_nucleus_that_adds_most": {"r²SCAN": 4.3, "LAK": 3.8, "HSE06": 3.7}}, "run_times": ["r²SCAN single point with spin, and hyperfine couplings, in VASP (168 atoms): 2,034 s on 16 vCPUs (Intel Xeon).", "LAK single point with spin, and hyperfine couplings, in VASP (168 atoms): 1,988 s on 16 vCPUs (AMD EPYC).", "HSE06 single point with spin, and hyperfine couplings, in VASP (168 atoms): 3,630 s on 32 vCPUs (Intel Xeon)."]}